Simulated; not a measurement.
{"formula": "GaAlAs2", "space_group": "P-4m2", "property": "a dopant's or impurity's charge states, levels and formation energy", "of": {"defect": "Pt on Al's site"}, "series": ["Guests on Al's site in GaAlAs2 (P-4m2)", "Pt on Al's site in different crystals"], "results": {"r²SCAN": {"method": {"name": "r²SCAN supercell at one k-point, searched from several starting structures in PBEsol, corrected for its size, and set against HSE06's band edges, with the energies of the states that are stable or nearly so from a larger supercell of 96 atoms at four k-points", "program": "VASP 6.6.1 for the supercells and the alignment of the band edges, and our DFT code for the host's permittivities, gap in HSE06 and competing phases, with our own scripts for the search, the relaxations and the size correction", "known_error": "As it's run here, against 33 measured levels of 4d and 5d metals on a site (21 in Si or Ge), this method was 0.18 eV off on average, or 14% of the gap (35% at worst), and mostly too high, where guessing mid-gap is 26% off. Any that it didn't find in the gap (5) count as at its edge. That passed our mark. The tests of the method as it's run here weren't blind: the calculation, and our rules for which values count, were refined after results on those cases had been seen, though nothing was fitted to them. Formation energies were checked only for 8 interstitial 3d metals in Si, and were 0.43 eV (16%) from measured ones on average, and mostly too low.", "formation_energies": "They are VASP's, all raised by 0.02 eV, which is our DFT code's difference from it on single points at a charge of −1, each with its own elements. That is because VASP's PAW files here are lighter."}, "values": {"host_band_gap_in_HSE06_eV": 1.85, "stable_charges": [2, 1, 0, -1, -2], "transition_levels": [{"charges": "+2/+1", "above_valence_band_eV": 0.1, "below_conduction_band_eV": 1.75}, {"charges": "+1/0", "above_valence_band_eV": 0.45, "below_conduction_band_eV": 1.39}, {"charges": "0/-1", "above_valence_band_eV": 0.89, "below_conduction_band_eV": 0.96}, {"charges": "-1/-2", "above_valence_band_eV": 1.56, "below_conduction_band_eV": 0.29}], "formation_energy_with_fermi_level_at_valence_band_top_eV": {"+3": 2.75, "+2": 2.19, "+1": 2.29, "0": 2.74, "-1": 3.63, "-2": 5.19, "-3": 7.17}, "formation_energy_with_fermi_level_in_mid_gap_eV": 2.71, "growth_for_these_energies": {"favours_the_defect": "most", "chemical_potentials_from_elements_at_0_K_eV": {"Pt": -1.24, "Al": -0.98}, "in_equilibrium_with": ["solid PtAs₂ from the Materials Project", "solid AlAs from the Materials Project", "solid PtAl from the Materials Project"]}, "unpaired_electrons": {"+2": 1, "+1": null, "0": null, "-1": null, "-2": 1}, "capture_of_a_carrier": {"check_of_the_relaxation_energy": {"method": "r²SCAN in VASP, on its own structures, corrected for each cell's size", "in_the_first_supercell_at_one_k_point_eV": 0.15, "in_96_atoms_with_four_k_points_eV": 0.14}, "charge_before": 0, "captures": "electron", "zero_phonon_line_eV": 0.95, "relaxation_energy_eV": 0.15, "mean_phonon_energy_meV": 26, "huang_rhys_factor": null, "classical_barrier_to_nonradiative_capture_eV": 1.05, "emission_peak_if_radiative_eV": 0.8, "emission_width_at_300_K_eV": 0.22}}, "bader_charges": {"method": "Bader's partition of r²SCAN's density in our DFT code, on VASP's structures and spins, in units of e. They are usually much smaller than formal charges.", "by_the_cell's_charge": {"+2": {"guest": -0.3, "atom_that_it_replaces": 2.11, "nearest_neighbours": [{"element": "As", "count": 4, "mean_charge": -0.68, "in_the_perfect_crystal": -1.45}]}, "+1": {"guest": -0.32, "atom_that_it_replaces": 2.11, "nearest_neighbours": [{"element": "As", "count": 4, "mean_charge": -0.74, "in_the_perfect_crystal": -1.45}]}, "0": {"guest": -0.35, "atom_that_it_replaces": 2.11, "nearest_neighbours": [{"element": "As", "count": 4, "mean_charge": -0.82, "in_the_perfect_crystal": -1.45}]}, "−1": {"guest": -0.38, "atom_that_it_replaces": 2.11, "nearest_neighbours": [{"element": "As", "count": 4, "mean_charge": -0.89, "in_the_perfect_crystal": -1.45}]}, "−2": {"guest": -0.49, "atom_that_it_replaces": 2.11, "nearest_neighbours": [{"element": "As", "count": 4, "mean_charge": -0.93, "in_the_perfect_crystal": -1.45}]}}}, "second_code": {"method": "Our DFT code repeated the stable states in r²SCAN as single points on VASP's structures and spins, with its own PAW files and its own energies of the elements. It then searched each for a lower electronic state, with the spin free and the atoms held. The structures, the band edges, any change in a larger supercell and any hydrogen-like estimate are taken from the first calculation, so those aren't checked.", "levels_above_valence_band": {"(+2/+1)": {"VASP_eV": 0.1, "dft_eV": 0.11, "difference_as_percent_of_the_gap": 0.4}, "(+1/0)": {"VASP_eV": 0.45, "dft_eV": 0.45, "difference_as_percent_of_the_gap": -0.3}, "(0/−1)": {"VASP_eV": 0.89, "dft_eV": 0.89, "difference_as_percent_of_the_gap": 0.1}, "(−1/−2)": {"VASP_eV": 1.56, "dft_eV": 1.56, "difference_as_percent_of_the_gap": -0.1}}, "formation_energy_from_the_elements_in_mid_gap": {"VASP_eV": 2.43, "dft_eV": 2.45, "difference_as_percent": 0.7}, "search_by_charge": {"+2": "It found no state more than 0.05 eV lower.", "+1": "It found no state more than 0.05 eV lower.", "0": "It found no state more than 0.05 eV lower.", "−1": "It found no state more than 0.05 eV lower.", "−2": "It found no state more than 0.05 eV lower."}}, "g0w0": {"method": "Our DFT code ran G₀W₀ from r²SCAN, without spin–orbit coupling, on the host's own cell, with a k-mesh of 4×4×3, and on the defect's closed shells, with the supercell's 48 sites and one k-point. A closed shell's quasiparticle gives the level with the atoms held, and our own code corrects that for the cell's size, taking its charge as a point. VASP's energy of the relaxation that follows is added where an electron leaves, and subtracted where one arrives. A level that takes several electrons at once is the mean of its steps. These levels weren't converged in the cell's size or checked against measurements, and a d or f level can depend strongly on the functional from which G₀W₀ starts.", "host's_gap_eV": 2.04, "levels": {"(+1/0)": {"r²SCAN's_level_as_percent_of_HSE06's_gap": 24, "G₀W₀'s_level_above_its_valence_band_eV": 0.47, "as_percent_of_its_gap": 23, "steps": [{"from_charge": 1, "to_charge": 0, "G₀W₀'s_level_with_the_atoms_held_eV": 0.72, "r²SCAN's_relaxation_energy_eV": 0.12, "change_in_a_larger_supercell_eV": -0.12}]}}}}, "HSE06": {"method": {"name": "HSE06 supercell at one k-point, with the atoms relaxed from where r²SCAN left them after a search in PBEsol, and corrected for its size, with r²SCAN's changes of energy in a larger supercell of 96 atoms at four k-points", "program": "Our DFT code, after the semilocal runs in VASP 6.6.1, with our own scripts for the search, the relaxations and the size correction", "known_error": "As it's run here, against 33 measured levels of 4d and 5d metals on a site (21 in Si or Ge), this method was 0.12 eV off on average, or 10% of the gap (32% at worst), and mostly too high, where guessing mid-gap is 26% off. Any that it didn't find in the gap (6) count as at its edge. That passed our mark. The tests of the method as it's run here weren't blind: the calculation, and our rules for which values count, were refined after results on those cases had been seen, though nothing was fitted to them."}, "values": {"host_band_gap_eV": 1.85, "stable_charges": [1, 0, -1, -2], "transition_levels": [{"charges": "+1/0", "above_valence_band_eV": 0.38, "below_conduction_band_eV": 1.47}, {"charges": "0/-1", "above_valence_band_eV": 0.83, "below_conduction_band_eV": 1.02}, {"charges": "-1/-2", "above_valence_band_eV": 1.54, "below_conduction_band_eV": 0.31}], "capture_of_a_carrier": {"check_of_the_relaxation_energy": {"method": "r²SCAN in VASP, on its own structures, corrected for each cell's size", "in_the_first_supercell_at_one_k_point_eV": 0.15, "in_96_atoms_with_four_k_points_eV": 0.14}, "charge_before": 0, "captures": "electron", "zero_phonon_line_eV": 1.02, "relaxation_energy_eV": 0.18, "mean_phonon_energy_meV": 25, "huang_rhys_factor": null, "classical_barrier_to_nonradiative_capture_eV": 1.0, "emission_peak_if_radiative_eV": 0.84, "emission_width_at_300_K_eV": 0.23}}}, "DD-RSH-CAM": {"method": {"name": "DD-RSH-CAM supercell at one k-point, with the atoms relaxed from where r²SCAN left them after a search in PBEsol, and corrected for its size, with r²SCAN's changes of energy in a larger supercell of 96 atoms at four k-points", "program": "Our DFT code, after the semilocal runs in VASP 6.6.1, with our own scripts for the search, the relaxations and the size correction", "known_error": "As it's run here, against 31 measured levels of 4d and 5d metals on a site (21 in Si or Ge), this method was 0.17 eV off on average, or 13% of the gap (32% at worst), and mostly too high, where guessing mid-gap is 25% off. Any that it didn't find in the gap (6) count as at its edge. That passed our mark. It gave no value for 2 more. The tests of the method as it's run here weren't blind: the calculation, and our rules for which values count, were refined after results on those cases had been seen, though nothing was fitted to them."}, "values": {"host_band_gap_eV": 2.01, "stable_charges": [1, 0, -1, -2], "transition_levels": [{"charges": "+1/0", "above_valence_band_eV": 0.46, "below_conduction_band_eV": 1.56}, {"charges": "0/-1", "above_valence_band_eV": 0.85, "below_conduction_band_eV": 1.16}, {"charges": "-1/-2", "above_valence_band_eV": 1.61, "below_conduction_band_eV": 0.41}], "capture_of_a_carrier": {"check_of_the_relaxation_energy": {"method": "r²SCAN in VASP, on its own structures, corrected for each cell's size", "in_the_first_supercell_at_one_k_point_eV": 0.15, "in_96_atoms_with_four_k_points_eV": 0.14}, "charge_before": 0, "captures": "electron", "zero_phonon_line_eV": 1.16, "relaxation_energy_eV": 0.19, "mean_phonon_energy_meV": 25, "huang_rhys_factor": null, "classical_barrier_to_nonradiative_capture_eV": 1.26, "emission_peak_if_radiative_eV": 0.98, "emission_width_at_300_K_eV": 0.24}}}}, "agreement": "The functionals r²SCAN, HSE06 and DD-RSH-CAM agree that this defect can turn positive (a donor level) or negative (an acceptor level), but not on its charges: in r²SCAN it is stable at a charge of +2, +1, 0, −1 and −2; in HSE06 and DD-RSH-CAM at +1, 0, −1 and −2. A level counts here however deep it is, and needn't dope the crystal. Of the levels that can be compared, (0/−1) differs most: r²SCAN, HSE06 and DD-RSH-CAM put it 48%, 45% and 42% of the way up their gaps, and differ by 6% of the gap. These results aren't independent: the hybrids start from r²SCAN's structures and spins, or from each other's, and try no other charge, and r²SCAN takes HSE06's band edges.", "formation_energy_from_the_elements_in_mid_gap": {"about": "The guest comes from its element at 0 K, and any atom that it replaces returns to its own, so no compound limits their chemical potentials. The Fermi level is in the middle of HSE06's gap, and each method has its own lowest charge there. The elements have r²SCAN's structures and magnetic orders in each method, but for weak moments and moves worth under 0.05 eV, and any change that r²SCAN found in a larger supercell is added in each. Unless it's noted otherwise, the r²SCAN and rev-vdW-DF2 values are VASP's, shifted by our DFT code's difference from it on single points in r²SCAN. The HSE06 value comes from the same code and supercells as its levels, with no dispersion forces. The rev-vdW-DF2 value comes from single points in VASP on r²SCAN's structures and spins, at each charge within 0.5 eV of the lowest in r²SCAN. HSE06's and rev-vdW-DF2's formation energies haven't been checked against measurements. The charge in mid-gap is −1 in r²SCAN, −1 in HSE06, 0 in rev-vdW-DF2. HSE06's value rests on elemental Pt, and a hybrid is poorly suited to a metal with partly filled d bands.", "r²SCAN": {"program": "VASP, shifted towards our DFT code", "charge": -1, "energy_eV": 2.45}, "HSE06": {"program": "our DFT code", "charge": -1, "energy_eV": 2.31, "by_charge_with_fermi_level_at_valence_band_top_eV": {"+1": 2.02, "0": 2.4, "−1": 3.23, "−2": 4.76}}, "rev-vdW-DF2": {"program": "VASP, shifted towards our DFT code", "charge": 0, "energy_eV": 2.31}, "agreement": {"on_the_sign": "they agree", "spread_eV": 0.14, "spread_as_percent_of_the_mean_size": 6}}, "explaining_quantities": {"about": "These are for the first supercell, and the charges that came out stable, except those whose energy is only an estimate. Each functional relaxes from the last one's structure, and stops once it's predicted to gain under 8 meV more (16 in r²SCAN, after its first step), so distances may be a few hundredths of an Å off its own minimum, or still the last one's. One k-point can split bonds that should be equal, by as much as 6% for a soft centre in a narrow gap, and so a splitting of that size doesn't show a real distortion. A guest's move off its site may be false too. Orbitals are Kohn–Sham ones at the supercell's one k-point, which misses the band edges, and count from that functional's own valence-band top with no correction for the cell's charge, so they aren't transition levels. The nearest atoms needn't all be bonded.", "host_band_edges_on_r²SCAN's_structure_with_the_mean_potentials_aligned": {"r²SCAN": {"valence_band_top_eV": 0.0, "conduction_band_bottom_eV": 1.45}, "HSE06": {"valence_band_top_eV": -0.2, "conduction_band_bottom_eV": 1.65}}, "host_static_permittivity_in_r²SCAN_principal_values": [11.8, 11.8, 11.8], "r²SCAN": {"moments_and_shares": "within VASP's atomic spheres", "nearest_atoms_of_the_replaced_atom_Å": {"As": [2.45, 2.45, 2.46, 2.45]}, "by_charge": {"+2": {"nearest_atoms_Å": {"As": [2.42, 2.43, 2.43, 2.44]}, "guest_off_its_site_Å": 0.01, "largest_move_of_a_host_atom_Å": 0.09, "the_cell's_moment_μB": 1, "moment_on_the_guest_μB": 0.27, "highest_filled_orbital": {"eV": -0.1, "percent_on_the_guest": 33}, "lowest_empty_orbital": {"eV": 0.35, "percent_on_the_guest": 40}}, "+1": {"is_settled": false, "nearest_atoms_Å": {"As": [2.41, 2.41, 2.44, 2.45]}, "guest_off_its_site_Å": 0.17, "largest_move_of_a_host_atom_Å": 0.2, "the_cell's_moment_μB": 0, "highest_filled_orbital": {"eV": 0.06, "percent_on_the_guest": 37}, "lowest_empty_orbital": {"eV": 0.58, "percent_on_the_guest": 34}}, "0": {"is_settled": false, "nearest_atoms_Å": {"As": [2.42, 2.42, 2.44, 2.48]}, "guest_off_its_site_Å": 0.16, "largest_move_of_a_host_atom_Å": 0.15, "the_cell's_moment_μB": 1, "moment_on_the_guest_μB": 0.31, "highest_filled_orbital": {"eV": 0.35, "percent_on_the_guest": 37}, "lowest_empty_orbital": {"eV": 0.76, "percent_on_the_guest": 36}}, "-1": {"is_settled": false, "nearest_atoms_Å": {"As": [2.43, 2.44, 2.46, 2.46]}, "guest_off_its_site_Å": 0.15, "largest_move_of_a_host_atom_Å": 0.11, "the_cell's_moment_μB": 2, "moment_on_the_guest_μB": 0.64, "highest_filled_orbital": {"eV": 0.58, "percent_on_the_guest": 34}, "lowest_empty_orbital": {"eV": 1.09, "percent_on_the_guest": 47}}, "-2": {"nearest_atoms_Å": {"As": [2.43, 2.44, 2.44, 2.44]}, "guest_off_its_site_Å": 0.07, "largest_move_of_a_host_atom_Å": 0.11, "the_cell's_moment_μB": 1, "moment_on_the_guest_μB": 0.33, "highest_filled_orbital": {"eV": 0.96, "percent_on_the_guest": 49}, "lowest_empty_orbital": {"eV": 1.38, "percent_on_the_guest": 48}}}}, "HSE06": {"moments_and_shares": "Hirshfeld's and Voronoi's, in our DFT code", "nearest_atoms_of_the_replaced_atom_Å": {"As": [2.45, 2.45, 2.46, 2.45]}, "by_charge": {"+1": {"nearest_atoms_Å": {"As": [2.4, 2.4, 2.43, 2.43]}, "guest_off_its_site_Å": 0.2, "largest_move_of_a_host_atom_Å": 0.22, "the_cell's_moment_μB": 0, "highest_filled_orbital": {"eV": -0.13, "percent_on_the_guest": 19}, "lowest_empty_orbital": {"eV": 0.89, "percent_on_the_guest": 23}}, "0": {"nearest_atoms_Å": {"As": [2.41, 2.42, 2.43, 2.47]}, "guest_off_its_site_Å": 0.17, "largest_move_of_a_host_atom_Å": 0.19, "the_cell's_moment_μB": 1, "moment_on_the_guest_μB": 0.35, "highest_filled_orbital": {"eV": 0.24, "percent_on_the_guest": 21}, "lowest_empty_orbital": {"eV": 1.1, "percent_on_the_guest": 26}}, "-1": {"nearest_atoms_Å": {"As": [2.43, 2.43, 2.45, 2.45]}, "guest_off_its_site_Å": 0.16, "largest_move_of_a_host_atom_Å": 0.13, "the_cell's_moment_μB": 2, "moment_on_the_guest_μB": 0.74, "highest_filled_orbital": {"eV": 0.5, "percent_on_the_guest": 20}, "lowest_empty_orbital": {"eV": 1.48, "percent_on_the_guest": 33}}, "-2": {"nearest_atoms_Å": {"As": [2.42, 2.42, 2.44, 2.44]}, "guest_off_its_site_Å": 0.08, "largest_move_of_a_host_atom_Å": 0.13, "the_cell's_moment_μB": 1, "moment_on_the_guest_μB": 0.4, "highest_filled_orbital": {"eV": 0.83, "percent_on_the_guest": 31}, "lowest_empty_orbital": {"eV": 1.81, "percent_on_the_guest": 33}}}}, "DD-RSH-CAM": {"moments_and_shares": "Hirshfeld's and Voronoi's, in our DFT code", "nearest_atoms_of_the_replaced_atom_Å": {"As": [2.45, 2.45, 2.45, 2.45]}, "by_charge": {"+1": {"nearest_atoms_Å": {"As": [2.4, 2.4, 2.42, 2.43]}, "guest_off_its_site_Å": 0.2, "largest_move_of_a_host_atom_Å": 0.23, "the_cell's_moment_μB": 0, "highest_filled_orbital": {"eV": -0.15, "percent_on_the_guest": 17}, "lowest_empty_orbital": {"eV": 1.01, "percent_on_the_guest": 22}}, "0": {"nearest_atoms_Å": {"As": [2.41, 2.42, 2.43, 2.47]}, "guest_off_its_site_Å": 0.17, "largest_move_of_a_host_atom_Å": 0.19, "the_cell's_moment_μB": 1, "moment_on_the_guest_μB": 0.36, "highest_filled_orbital": {"eV": 0.22, "percent_on_the_guest": 19}, "lowest_empty_orbital": {"eV": 1.21, "percent_on_the_guest": 24}}, "-1": {"nearest_atoms_Å": {"As": [2.43, 2.43, 2.45, 2.45]}, "guest_off_its_site_Å": 0.16, "largest_move_of_a_host_atom_Å": 0.13, "the_cell's_moment_μB": 2, "moment_on_the_guest_μB": 0.76, "highest_filled_orbital": {"eV": 0.47, "percent_on_the_guest": 18}, "lowest_empty_orbital": {"eV": 1.63, "percent_on_the_guest": 32}}, "-2": {"nearest_atoms_Å": {"As": [2.42, 2.42, 2.44, 2.44]}, "guest_off_its_site_Å": 0.08, "largest_move_of_a_host_atom_Å": 0.13, "the_cell's_moment_μB": 1, "moment_on_the_guest_μB": 0.42, "highest_filled_orbital": {"eV": 0.81, "percent_on_the_guest": 29}, "lowest_empty_orbital": {"eV": 1.95, "percent_on_the_guest": 33}}}}}, "structure": {"host": {"relaxed_in": "r²SCAN", "relaxed_by": "our DFT code", "cell": {"a": 4.014, "c": 5.669}, "sites": [["Ga", "1a", 0, 0, 0], ["Al", "1c", 0.5, 0.5, 0.5], ["As", "2g", 0, 0.5, 0.2507]], "starting_structure": "an ordered model of a disordered alloy, made by putting other elements into a structure from the Materials Project or the Crystallography Open Database and relaxing it with the learned potential PET-OMat"}, "defect_in_r²SCAN": {"supercell_vectors_Å": [[-4.014, -8.028, -5.669], [4.014, -8.028, 5.669], [-8.028, 4.014, 5.669]], "the_16_nearest_atoms_from_the_guest_by_charge_Å": {"+2": [["As", 2.02, 0.0, -1.33], ["As", -2.02, 0.02, -1.33], ["As", -0.02, 2.0, 1.38], ["As", 0.01, -2.01, 1.37], ["Ga", 2.02, 1.96, 2.8], ["Ga", 1.97, -2.03, -2.81], ["Ga", 2.03, -1.99, 2.81], ["Ga", -2.04, -1.98, 2.81], ["Ga", 1.99, 2.04, -2.81], ["Ga", -1.99, -2.02, -2.83], ["Ga", -2.05, 1.99, 2.83], ["Ga", -1.99, 2.04, -2.83], ["Al", 0.0, -4.06, -0.07], ["Al", -0.01, 4.06, -0.05], ["Al", 4.07, -0.02, 0.04], ["Al", -4.08, 0.01, 0.05]], "+1, not settled": [["As", 2.14, -0.01, -1.1], ["As", -2.14, 0.01, -1.12], ["As", -0.02, 1.93, 1.5], ["As", 0.02, -1.95, 1.48], ["Ga", 2.0, -2.0, -2.6], ["Ga", 2.01, 2.0, -2.6], ["Ga", -2.01, -1.99, -2.64], ["Ga", -2.01, 2.01, -2.64], ["Al", 0.03, -4.03, 0.1], ["Al", -0.03, 4.03, 0.12], ["Ga", 2.02, 1.96, 2.93], ["Ga", -2.01, -1.98, 2.95], ["Ga", 2.02, -1.98, 2.94], ["Ga", -2.02, 1.97, 2.96], ["Al", -4.17, 0.01, 0.2], ["Al", 4.19, -0.03, 0.19]], "0, not settled": [["As", -1.9, 0.07, -1.5], ["As", 0.25, -1.89, 1.5], ["As", 0.16, 1.93, 1.49], ["As", 2.09, -0.01, -1.34], ["Al", -3.85, 0.04, -0.01], ["Al", 0.16, -3.89, -0.01], ["Ga", -1.82, -1.94, 2.86], ["Ga", -1.87, -1.97, -2.86], ["Al", 0.15, 3.95, 0.0], ["Ga", -1.86, 2.03, 2.88], ["Ga", -1.9, 2.06, -2.89], ["Ga", 2.13, 1.99, -2.8], ["Ga", 2.15, -1.98, -2.83], ["Al", 4.13, 0.01, 0.03], ["Ga", 2.17, 2.02, 2.88], ["Ga", 2.21, -1.99, 2.92]], "-1, not settled": [["As", -2.09, 0.0, -1.25], ["As", 2.12, 0.01, -1.2], ["As", 0.03, 1.94, 1.51], ["As", 0.04, -1.95, 1.51], ["Ga", 2.05, -1.97, -2.64], ["Ga", -2.01, -1.98, -2.67], ["Ga", 2.05, 1.98, -2.65], ["Ga", -2.02, 1.98, -2.68], ["Al", 0.03, -3.98, 0.14], ["Al", -0.01, 3.99, 0.15], ["Ga", -1.95, 2.0, 2.95], ["Ga", -1.95, -2.0, 2.95], ["Al", -4.06, 0.01, 0.14], ["Ga", 2.01, -2.01, 2.95], ["Ga", 2.01, 2.01, 2.95], ["Al", 4.12, 0.0, 0.15]], "-2": [["As", 0.0, 1.9, 1.51], ["As", 0.02, -1.93, 1.49], ["As", -2.02, -0.04, -1.38], ["As", 2.03, -0.05, -1.36], ["Al", -0.02, 3.89, 0.08], ["Ga", 2.03, 1.92, -2.78], ["Al", 0.0, -3.94, 0.09], ["Ga", -2.05, 1.93, -2.78], ["Ga", -2.04, -2.0, -2.78], ["Al", -3.99, -0.03, 0.01], ["Al", 4.0, -0.01, 0.03], ["Ga", 2.06, -2.0, -2.79], ["Ga", -1.96, -2.02, 2.9], ["Ga", -1.97, 2.01, 2.91], ["Ga", 1.97, 2.02, 2.92], ["Ga", 1.97, -2.05, 2.91]]}}}, "notes": {"on all the methods": ["Charges from +3 to −3 were calculated, in a supercell of 48 atoms whose images lie 10.6 Å apart. There, at one mean-value k-point, away from Γ, VASP relaxed 61 defect structures with PBEsol, and then, with r²SCAN, the best at each charge that the defect held. A relaxation stops, often at its first step in the second functional, once it is predicted to gain under 4 meV more in the first or 8 meV in the second (16 after its first step), and that gain is counted. One that runs out of steps may have up to 50 meV left. The size correction (after Kumagai and Oba) uses a static permittivity of 11.8. Of the structures in PBEsol, 32 began from random distortions, at charges of +2, +1, 0, −1, −2 and −3. Where PBEsol left other forms near the best there, the lowest few were relaxed in r²SCAN too. That stage found no clearly lower state that is counted. Since the first supercell's size can decide between close structures, one more of them, at a charge of 0, was relaxed in r²SCAN in a larger one too. No clearly lower state came of that.", "Only the nearest neighbours are listed, so longer bonds may be left out.", "Every value leaves out spin–orbit coupling, which in r²SCAN narrows the host's gap by 0.10 eV (7%). It is strong in the 5d shell of Pt, so any level or spin that involves that shell is less sure.", "The host was relaxed with its symmetry kept. On a coarser k-mesh that both codes took, VASP's gap with the supercell's PAW files differs from our DFT code's in HSE06 by −0.003 eV (−0.2%), and in DD-RSH-CAM by −0.003 eV (−0.2%).", "DD-RSH-CAM's share of exact exchange comes from the electronic permittivity in r²SCAN, and wasn't made self-consistent. Fitted to the screening in the random-phase approximation on r²SCAN's bands, its inverse range is 1.20 Å⁻¹.", "The search can still miss a lower structure. In 91 settled defects of a random sample, twelve further random starting structures at each charge that they held lowered the least energy at some Fermi level by over 0.1 eV in 11, in r²SCAN's first supercell. The median of those falls was 0.4 eV (17% of the gap), and the largest 1.9 eV. Counting unstable charges too, 27 of 424 states fell by over 0.1 eV. This record's values include no such further random structures.", "To scale any error here, 0.1 eV is 5.4% of this crystal's gap in HSE06. The tests and other runs of ours that the methods' notes cite mostly used earlier builds of the programs."], "on r²SCAN": ["Aligned by the mean electrostatic potential, HSE06's valence-band top lies 0.20 eV below r²SCAN's, and its conduction-band bottom 0.19 eV above r²SCAN's, whose gap is 1.45 eV with the supercell's settings. Unless it is said below, a deep level stays put while those edges move, so its depth changes by that edge's shift.", "With r²SCAN, VASP also relaxed the states that are stable or nearly so in a larger supercell, of 96 atoms whose images lie 13.9 Å apart, and corrected them likewise. That changed their energies by +0.22 eV at +2, +0.28 eV at +1, +0.16 eV at 0, +0.07 eV at −1, +0.05 eV at −2 and −0.11 eV at −3. In that cell they and the perfect crystal were last relaxed with four k-points in place of one, which by itself changed their energies by up to 0.21 eV. The results include those changes, while the structures and the relaxation that follows a capture are the first cell's. Any other charge takes the change of the nearest one that was repeated. Counting from the valence-band top, the first cell alone gave (+2/+1) at 0.04 eV; (+1/0) at 0.57 eV; (0/−1) at 0.98 eV; (−1/−2) at 1.59 eV. A still larger cell might move (+1/0) and the formation energy by up to as much again, either way.", "Where one more hole or electron leaves the structure and the other spins much as they were, the number of such carriers that are taken to move with their band edge grows by at most one, and beyond the stable charges it doesn't fall. ", "At a charge of +1, it has 4 As at 2.41 to 2.45 Å, where Al had 4 As at 2.45 Å. At a charge of 0, with one unpaired electron and 47% of the atoms' spin on one Pt, it has 4 As at 2.42 to 2.48 Å, where Al had 4 As at 2.45 Å. At a charge of +2, with one unpaired electron and 43% of the atoms' spin on one Pt, it has 4 As at 2.43 Å, where Al had 4 As at 2.45 Å. At a charge of −1, with two unpaired electrons and 49% of the atoms' spin on one Pt, it has 4 As at 2.43 to 2.46 Å, where Al had 4 As at 2.45 Å. At a charge of −2, with one unpaired electron and 52% of the atoms' spin on one Pt, it has 4 As at 2.44 Å, where Al had 4 As at 2.45 Å.", "These energies put the crystal 4 meV per atom above its competing phases of other formulas, which is within the functional's error, so it is taken as level with them, which narrows the chemical potentials' range or fixes them.", "At a charge of 0 the defect can capture an electron from the conduction-band bottom, which frees 0.95 eV. The atoms then move, by 4.4 amu^½ Å in mass-weighted distance, and give 0.15 eV to phonons, so the emission peaks at 0.80 eV. Of that relaxation, 0.03 eV is the correction for the cell's size, mostly for the ions' polarisation beyond it. The motion and its forces are only those within the cell. By the forces that set off that motion, the phonons' mean energy is 26 meV. That makes the band 0.15 eV wide at half its height in the cold, and 0.22 eV at 300 K. The two states' parabolas cross 1.0 eV up, which is the classical barrier to capture without light. Any error in HSE06's gap passes into these energies. Stiff modes rule the phonons' mean energy, and far softer ones the atoms' motion, so that Huang–Rhys factor can't be trusted. This isn't the light of a transition within Pt's own d or f shells, which wasn't calculated. In our tests of an earlier version of this method in GaN, emission peaks were 0.15 to 0.9 eV too low, or 4 to 26% of its gap.", "Where Pt has a partly filled d or f shell, its levels are less sure, since r²SCAN misplaces such a shell. The spin isn't settled, since in the first supercell, with two unpaired electrons the charge of +1 lies only about 0.05 eV higher than with none; and with three unpaired electrons the charge of 0 lies only about 0.02 eV higher than with one; and with no unpaired electrons the charge of −1 lies only about 0.07 eV higher than with two. That near the valence-band top, and at so high a charge, (+2/+1) may not lie in the gap at all, given the error of the correction for the cell's size. That near the conduction-band bottom, and at so high a charge, (−1/−2) may not lie in the gap at all, given the error of the correction for the cell's size.", "At a charge of +3, where it isn't stable, the last carriers may be the band's own, which only so small a cell holds near the defect. The level (+2/+1) lies inside r²SCAN's own valence band, and would leave the gap if it moved with that edge to HSE06's.", "The chemical potentials rest on energies at 0 K in r²SCAN, by our DFT code, of the elements, the host and any competing phases, each relaxed within its symmetry and searched for lower magnetic states in small cells. Those phases were picked from lists of known and predicted crystals by earlier calculations and learned potentials' estimates, so one may have been missed. Unmeasured cells that seem to be only the host with a little of the guest weren't counted."], "on HSE06": ["Our DFT code then relaxed the perfect cell and ten of the defect's structures in HSE06, on the same lattice. The perfect cell's atoms hardly moved. The valence-band top and the gap of 1.85 eV are HSE06's by our DFT code for the crystal's own cell, whose atoms were relaxed likewise, but on a k-mesh and with its symmetry kept. That hardly changed the gap.", "At each structure's end our DFT code searched for a lower electronic state, with the net spin free. The atoms were held in that search, so it can miss a state that is lower only once they have moved. For the states that count it found none more than 0.03 eV lower.", "With r²SCAN, VASP also relaxed the states that are stable or nearly so in a larger supercell, of 96 atoms whose images lie 13.9 Å apart, and corrected them likewise. That changed their energies by +0.22 eV at +2, +0.28 eV at +1, +0.16 eV at 0, +0.07 eV at −1, +0.05 eV at −2 and −0.11 eV at −3. In that cell they and the perfect crystal were last relaxed with four k-points in place of one, which by itself changed their energies by up to 0.21 eV. HSE06 wasn't run in that cell, and its energies at those charges are given the same changes. A still larger cell might move a level by up to as much again, either way. Any other charge takes the change of the nearest one that was repeated.", "As the Fermi level rises through the gap, the defect's charge goes from +1 to 0, then −1, then −2. (+1/0) lies 0.38 eV above the valence-band top and 1.47 eV below the conduction-band bottom. (0/−1) lies 0.83 eV above the valence-band top and 1.02 eV below the conduction-band bottom. (−1/−2) lies 1.54 eV above the valence-band top and 0.31 eV below the conduction-band bottom.", "Counting from the valence-band top, the study from r²SCAN's energies, in the same gap, has (+2/+1) at 0.10 eV; (+1/0) at 0.45 eV; (0/−1) at 0.89 eV; (−1/−2) at 1.56 eV.", "At a charge of +1, it has 4 As at 2.40 to 2.43 Å, where Al had 4 As at 2.45 Å. At a charge of 0, with one unpaired electron and 53% of the atoms' spin on one Pt and one As, it has 4 As at 2.41 to 2.47 Å, where Al had 4 As at 2.45 Å. At a charge of −1, with two unpaired electrons and 37% of the atoms' spin on one Pt, it has 4 As at 2.43 to 2.45 Å, where Al had 4 As at 2.45 Å. At a charge of −2, with one unpaired electron and 40% of the atoms' spin on one Pt, it has 4 As at 2.43 Å, where Al had 4 As at 2.45 Å.", "The defect's own relaxation in HSE06 gained 0.01 eV at +3, 0.01 eV at +2, 0.01 eV at +1, 0.01 eV at 0, 0.00 eV at −1, 0.00 eV at −2 and 0.00 eV at −3.", "At a charge of 0 the defect can capture an electron from the conduction-band bottom, which frees 1.02 eV. The atoms then move, by 4.9 amu^½ Å in mass-weighted distance, and give 0.18 eV to phonons, so the emission peaks at 0.84 eV. Of that relaxation, 0.04 eV is the correction for the cell's size, mostly for the ions' polarisation beyond it. The motion and its forces are only those within the cell. By the forces that set off that motion, the phonons' mean energy is 25 meV. That makes the band 0.16 eV wide at half its height in the cold, and 0.23 eV at 300 K. The two states' parabolas cross 1.0 eV up, which is the classical barrier to capture without light. Any error in HSE06's gap passes into these energies. Stiff modes rule the phonons' mean energy, and far softer ones the atoms' motion, so that Huang–Rhys factor can't be trusted. This isn't the light of a transition within Pt's own d or f shells, which wasn't calculated. This hybrid's light, as it's calculated here, wasn't checked against measurement.", "Where Pt has a partly filled d or f shell, its levels are less sure, since its starting structures and spins come from semilocal functionals, and a hybrid too can misplace such a shell."], "on DD-RSH-CAM": ["Our DFT code then relaxed the perfect cell and ten of the defect's structures in DD-RSH-CAM, on the same lattice. The perfect cell's atoms moved by up to 0.01 Å, which gained 0.01 eV, and the defect's structures were given the same moves beforehand. The valence-band top and the gap of 2.01 eV are DD-RSH-CAM's by our DFT code for the crystal's own cell, whose atoms were relaxed likewise, but on a k-mesh and with its symmetry kept. That narrowed the gap by 0.01 eV. DD-RSH-CAM's share of exact exchange falls from 100% at short range to 10% at long range, which is the inverse of the crystal's electronic permittivity, and is half way between at 0.4 Å.", "At each structure's end our DFT code searched for a lower electronic state, with the net spin free. The atoms were held in that search, so it can miss a state that is lower only once they have moved. For the states that count it found none more than 0.03 eV lower.", "With r²SCAN, VASP also relaxed the states that are stable or nearly so in a larger supercell, of 96 atoms whose images lie 13.9 Å apart, and corrected them likewise. That changed their energies by +0.22 eV at +2, +0.28 eV at +1, +0.16 eV at 0, +0.07 eV at −1, +0.05 eV at −2 and −0.11 eV at −3. In that cell they and the perfect crystal were last relaxed with four k-points in place of one, which by itself changed their energies by up to 0.21 eV. DD-RSH-CAM wasn't run in that cell, and its energies at those charges are given the same changes. A still larger cell might move a level by up to as much again, either way. Any other charge takes the change of the nearest one that was repeated.", "As the Fermi level rises through the gap, the defect's charge goes from +1 to 0, then −1, then −2. (+1/0) lies 0.46 eV above the valence-band top and 1.56 eV below the conduction-band bottom. (0/−1) lies 0.85 eV above the valence-band top and 1.16 eV below the conduction-band bottom. (−1/−2) lies 1.61 eV above the valence-band top and 0.41 eV below the conduction-band bottom.", "Counting from the valence-band top, the study from r²SCAN's energies, in HSE06's gap of 1.8 eV, has (+2/+1) at 0.10 eV; (+1/0) at 0.45 eV; (0/−1) at 0.89 eV; (−1/−2) at 1.56 eV. That puts (+2/+1) 1.75 eV, (+1/0) 1.39 eV, (0/−1) 0.95 eV and (−1/−2) 0.29 eV below HSE06's conduction-band bottom.", "At a charge of +1, it has 4 As at 2.40 to 2.43 Å, where Al had 4 As at 2.45 Å. At a charge of 0, with one unpaired electron and 55% of the atoms' spin on one Pt and one As, it has 4 As at 2.41 to 2.47 Å, where Al had 4 As at 2.45 Å. At a charge of −1, with two unpaired electrons and 38% of the atoms' spin on one Pt, it has 4 As at 2.44 Å, where Al had 4 As at 2.45 Å. At a charge of −2, with one unpaired electron and 42% of the atoms' spin on one Pt, it has 4 As at 2.42 to 2.44 Å, where Al had 4 As at 2.45 Å.", "The defect's own relaxation in DD-RSH-CAM gained 0.01 eV at +3, 0.01 eV at +2, 0.01 eV at +1, 0.01 eV at 0, 0.01 eV at −1, 0.01 eV at −2 and 0.01 eV at −3.", "At a charge of 0 the defect can capture an electron from the conduction-band bottom, which frees 1.16 eV. The atoms then move, by 5.1 amu^½ Å in mass-weighted distance, and give 0.19 eV to phonons, so the emission peaks at 0.98 eV. Of that relaxation, 0.04 eV is the correction for the cell's size, mostly for the ions' polarisation beyond it. The motion and its forces are only those within the cell. By the forces that set off that motion, the phonons' mean energy is 25 meV. That makes the band 0.16 eV wide at half its height in the cold, and 0.24 eV at 300 K. The two states' parabolas cross 1.3 eV up, which is the classical barrier to capture without light. Any error in DD-RSH-CAM's gap passes into these energies. Stiff modes rule the phonons' mean energy, and far softer ones the atoms' motion, so that Huang–Rhys factor can't be trusted. This isn't the light of a transition within Pt's own d or f shells, which wasn't calculated. This hybrid's light, as it's calculated here, wasn't checked against measurement.", "Where Pt has a partly filled d or f shell, its levels are less sure, since its starting structures and spins come from semilocal functionals, and a hybrid too can misplace such a shell."]}, "run_times": ["HSE06 single point, with a search for lower states, in our DFT code (48 atoms): 12 s on one H200.", "HSE06 relaxation, with a search for lower states, in our DFT code (48 atoms): 17 s on one H200.", "HSE06 band edges of the host in our DFT code, 2 runs (4 atoms): 5 to 9 s each on 16 vCPUs (AMD EPYC).", "HSE06 relaxation of the host's own cell in our DFT code (4 atoms): 9 s on 8 vCPUs (AMD EPYC).", "HSE06 relaxation, with a search for lower states, in our DFT code, 10 runs (48 atoms): 210 to 1,015 s each on 8 vCPUs (AMD EPYC, Intel Xeon).", "DD-RSH-CAM single point, with a search for lower states, in our DFT code (48 atoms): 21 s on one H200.", "DD-RSH-CAM relaxation, with a search for lower states, in our DFT code (48 atoms): 13 s on one H100.", "DD-RSH-CAM band edges of the host in our DFT code, 2 runs (4 atoms): 5 to 10 s each on 16 vCPUs (AMD EPYC).", "DD-RSH-CAM relaxation of the host's own cell in our DFT code (4 atoms): 11 s on 8 vCPUs (AMD EPYC).", "DD-RSH-CAM relaxation, with a search for lower states, in our DFT code, 10 runs (48 atoms): 335 to 1,314 s each on 8 vCPUs (AMD EPYC, Intel Xeon).", "HSE06 single point, with a search for lower states, in our DFT code (48 atoms): 394 s on 8 vCPUs (Intel Xeon).", "DD-RSH-CAM single point, with a search for lower states, in our DFT code (48 atoms): 575 s on 8 vCPUs (Intel Xeon).", "HSE06 single point of a reference in our DFT code, 2 runs (1 atoms): 9 s each on 8 vCPUs (AMD EPYC).", "r²SCAN single point, with a search for lower states, in our DFT code, 6 runs (48 atoms): 45 to 254 s each on 8 vCPUs (AMD EPYC, Intel Xeon).", "r²SCAN single point of a reference in our DFT code, 2 runs (1 atoms): 3 s each on 8 vCPUs (AMD EPYC).", "G₀W₀ of the host in our DFT code (4 atoms): 10 s on 16 vCPUs (AMD EPYC).", "G₀W₀ of a doped supercell in our DFT code (48 atoms): 72 s on 16 vCPUs (AMD EPYC)."]}